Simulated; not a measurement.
{"formula": "Na3Ba2EuBiSb2", "space_group": "Amm2", "property": "refractive index and optical absorption", "method": {"name": "r²SCAN+rVV10 by independent particles, moved to HSE06's gap, without excitons, local fields, phonons or spin–orbit coupling", "program": "dft", "known_error": "In our test on PbTe, whose gap spin–orbit coupling nearly closes, this method falsely made it a solar cell of 28% efficiency."}, "notes": ["Spin–orbit coupling, which is left out, may change the gap and this spectrum.", "The onsets share the error of HSE06's gap. In our tests on three rock-salt chalcogenides of divalent europium, HSE06's gap was 1 to 1.5 eV narrower than the measured one, and we have no test on its other compounds.", "The remaining notes are on the crystal's structure and ground state.", "r²SCAN can make the volume of a compound of divalent Eu 5% too small.", "r²SCAN puts europium's filled 4f states too high, so the real gap may be much wider than r²SCAN's.", "With spin–orbit coupling a gap in r²SCAN+rVV10 is usually too narrow, so it needn't be nearer the real one than the gap without.", "r²SCAN+rVV10 can choose the wrong magnetic order, or give one to a crystal that really has none."], "caution": "Some of these results are doubtful; see the notes after them.", "structure": {"cell": {"a": 4.987, "b": 14.34, "c": 8.482}, "sites": [["Na", "2a", 0, 0, 0], ["Na", "4d", 0, 0.1212, 0.3665], ["Ba", "4e", 0.5, 0.2117, 0.0281], ["Eu", "2b", 0.5, 0, 0.6577], ["Bi", "2b", 0.5, 0, 0.2541], ["Sb", "4d", 0, 0.1597, 0.7387]], "relaxed_in": "r²SCAN+rVV10", "starting_structure": "a calculated one from the Open Quantum Materials Database"}, "values": {"refractive_index_at_long_wavelengths": 2.82, "electronic_permittivity": 7.96, "refractive_index_at_589_nm": 3.17, "refractive_index_at_589_nm_by_polarisation": {"along a": 3.21, "along b": 3.17, "along c": 3.14}, "birefringence_at_long_wavelengths": 0.087, "birefringence_at_589_nm": 0.076, "abbe_number": null, "onset_of_direct_absorption_at_1_per_μm_eV": 1.18, "onset_above_band_gap_eV": 0.0, "onset_of_direct_absorption_at_10_per_μm_eV": 2.66, "direct_absorption_at_589_nm_per_μm": 4.5, "efficiency_of_an_ideal_solar_cell_0.5_μm_thick_by_direct_absorption_percent": 31.7}, "ground_state": {"method": "r²SCAN+rVV10", "program": "dft", "energy_above_hull_meV_per_atom": 6, "magnetic_order": "ferromagnetic", "kind_of_order_is_decided_in_this_method": false}, "notes_on_the_results": {"notes": ["Spin–orbit coupling takes much of r²SCAN+rVV10's gap, so this spectrum, which lacks it, may be far from the real one.", "Every transition is moved up by 0.99 eV, which makes the least direct gap 1.18 eV, as in HSE06. That is also its band gap.", "The transition across r²SCAN+rVV10's least direct gap, at Γ, is weak: its Kane energy 2|p|²/m is 0.30 eV, as a mean over polarisations (0.91 along a, 0.00 along b and 0.00 along c). The first transition at that point whose mean Kane energy is 1 eV or more lies 1.10 eV higher.", "Some polarisation reaches 1 per μm at 1.18 eV, and at 1.65 eV all of them do, a spread of 0.47 eV. By axis, it is first reached at 1.18 eV along a, 1.30 eV along b and 1.65 eV along c.", "Up to 8 eV, the mean ε₂, smoothed by 0.1 eV, has peaks of 1.1 at 1.3 eV and 16 at 3.9 eV.", "Light of 589 nm lies above the direct gap, so the index there is the real part of a complex one, which we haven't tested and which can change fast with the wavelength. The mean index rises by 0.3023 from 656 to 486 nm, for an Abbe number of 7.2, which doesn't count, since the crystal absorbs at or near those wavelengths.", "Sunlight (AM1.5G) offers 40.7 mA/cm² above the band gap of 1.18 eV, of which a film 500 nm thick on a mirror, with no reflection at its front, absorbs 38.7. With only the radiative loss of a perfect absorber with that gap, a film's efficiency would be 31.7%. That is as uncertain as the absorption near the edge.", "The shift exceeds the gap that it corrects, so the strength of the absorption near the edge is uncertain. Where that absorption is strong, the index is uncertain too, even at long wavelengths. In a magnet one shift for all transitions is crude, and those within an ion's own shell, which colour many such crystals, are missing. With Bi, spin–orbit coupling could lower the edge by anything from almost nothing to about 1.2 eV, and no value from this spectrum is corrected for that. If p, d or f levels of Bi and Sb form a band edge, spin–orbit coupling mixes them, which can brighten a weak or forbidden transition, though not one that parity forbids, and can shrink the spread between polarisations. r²SCAN+rVV10 misplaces the f levels of Eu, so the transitions from or to them are unreliable.", "The remaining notes are on the crystal's structure and ground state.", "The magnetic order is undecided, since the lowest states are too close to rank with confidence.", "The gap depends on the order: in r²SCAN+rVV10 and on the same k-points, another state, with opposed spins and no net moment, has a gap that is 0.10 eV wider."]}, "run_times": {"this_property": ["HSE06 single point with band energies (9 atoms, 45 k-points, bands at 5 k-points, spin-polarised): 1.7 min on 16 vCPUs (Intel Xeon).", "r²SCAN+rVV10 single point with independent-particle optics (9 atoms, 144 k-points, 72-point k-mesh for the optics, 133 bands, k·p interpolation between the k-points, spin-polarised): 79 s on 16 vCPUs (Intel Xeon).", "r²SCAN+rVV10 single point with independent-particle optics (9 atoms, 144 k-points, 1 k-point for the optics, 35 empty bands, spin-polarised): 2.1 min on 16 vCPUs (Intel Xeon).", "Together these used 82 vCPU-minutes."]}}